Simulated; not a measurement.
{"formula": "AgInTiS3", "space_group": "Cmcm", "property": "orbital make-up of the electronic states", "method": {"name": "r²SCAN, with Löwdin's projections of the states", "program": "our DFT code", "known_error": "In our tests on 61 crystals, our DFT code and VASP agreed within 0.05 eV on a centre and 1 point on a share nine times in ten, but another choice of orbitals often changes a share by 10 to 60% of itself, and typically moves a centre by 0.1 eV, or by 0.3 for an early metal's d and 0.7 for a metal's p."}, "notes": ["Our DFT code projects the states on free atoms' orbitals, made orthogonal by Löwdin's method, and our own script averages over energy, so counts and shares are approximate.", "A shell's centre is the mean energy of the middle 80% of its filled states, over all its element's atoms, and its marks are the means around their 10% and 90% points. Its count includes its share of the bonds, so a formally empty shell has one too.", "Energies are from the valence-band top, and states are counted down to −12 eV, or −17 for In 5s, In 5p, Ti 3d and S 3p. A shell may have gaps between its marks, so its centre is a mean and needn't be a level. Weight in a distant band can pull a mark far out, and the centre too.", "The shares of the highest filled and the lowest empty state are means over any states that are degenerate with them. Those within 0.3 eV can differ, since a flatter band nearby can outweigh that state.", "The rest of the states lies in shells that aren't named, such as most elements' outer s, or in no orbital, as between the atoms. Most metals' empty p shells aren't projected on, so their neighbours' counts and shares take in part of that weight.", "These states are calculated without spin–orbit coupling, which would split In 5p.", "The remaining notes are on the crystal's structure and ground state.", "r²SCAN puts Cu's and Ag's filled d levels too high, so such a compound's gap is typically 0.6 to 1.1 eV too narrow, and can close."], "structure": {"cell": {"a": 3.495, "b": 15.284, "c": 9.709}, "sites": [["Ag", "4c", 0, 0.3066, 0.25], ["In", "4c", 0, 0.6625, 0.25], ["Ti", "4a", 0, 0, 0], ["S", "4c", 0, 0.0356, 0.25], ["S", "8f", 0, 0.3915, 0.0318]], "relaxed_in": "r²SCAN", "starting_structure": "a calculated one from the Open Quantum Materials Database"}, "values": {"filled_shells": {"Ag 4d": {"electrons_per_atom": 9.8, "centre_eV": -4.28, "lower_mark_eV": -5.2, "upper_mark_eV": -2.7}, "In 5s": {"electrons_per_atom": 1.3, "centre_eV": -4.6, "lower_mark_eV": -8.6, "upper_mark_eV": -0.8}, "In 5p": {"electrons_per_atom": 1.6, "centre_eV": null, "lower_mark_eV": null, "upper_mark_eV": -1.1}, "Ti 3d": {"electrons_per_atom": 2.6, "centre_eV": -3.37, "lower_mark_eV": null, "upper_mark_eV": -1.1}, "S 3p": {"electrons_per_atom": 4.7, "centre_eV": -3.36, "lower_mark_eV": -5.6, "upper_mark_eV": -1.4}}, "shares_within_0.3_eV_of_the_valence_band_top_percent": {"S 3p": 39, "In 5s": 21, "In 5p": 17, "Ti 3d": 9, "Ag 4d": 8, "the rest": 7}, "shares_within_0.3_eV_of_the_conduction_band_bottom_percent": {"Ti 3d": 83, "S 3p": 6, "In 5p": 4, "In 5s": 1, "Ag 4d": 1, "the rest": 5}, "shares_of_the_highest_filled_state_percent": {"In 5s": 33, "S 3p": 27, "In 5p": 26, "Ag 4d": 8, "the rest": 7}, "shares_of_the_lowest_empty_state_percent": {"Ti 3d": 96, "the rest": 3}}, "ground_state": {"method": "r²SCAN", "program": "our DFT code", "energy_above_hull_meV_per_atom": 97, "magnetic_order": "none"}, "notes_on_the_results": {"notes": ["Part of In 5p lies far down, among the s bands, which pull its lower mark down to −13.4 eV, and can pull its centre too, which comes out at −4.98 eV, so neither is given as a value.", "Part of Ti 3d lies far down, among the s bands, which pull its lower mark down to −8.1 eV, so that isn't given as a value."]}, "run_times": {"this_property": ["Our DFT code, r²SCAN single point with density of states (12 atoms, 243 k-points, 1,536-point k-mesh for the density of states): 35 s on 16 vCPUs (AMD EPYC)."]}}